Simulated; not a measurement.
{"formula": "Ba3SrO4", "space_group": "Cmmm", "property": "quasiparticle band gap", "method": {"name": "G₀W₀ from r²SCAN, without phonons or spin–orbit coupling, but for the values that name the coupling", "program": "dft", "known_error": "In our tests on 25 oxides such as SnO₂, CaO and LaAlO₃, G₀W₀ from r²SCAN missed 12 measured band gaps by 0.4 eV on average, either way, and lay 0.3 above 13 edges of absorption."}, "notes": ["For the gap with spin–orbit coupling, each band edge is moved as the coupling moves it in r²SCAN.", "Excitons absorb light below this gap: by some tens of meV in a covalent semiconductor, by up to several tenths of an eV in an oxide, and by 1 to 4 eV where molecular ions or separate groups, such as NO₂⁻ or VO₄³⁻, hold them.", "The DFT code gives the quasiparticle levels, and our own scripts extrapolate them in plane waves and k-points and interpolate them onto a denser mesh of k-points.", "Coordinates of k are in the reciprocal axes of the conventional cell."], "caution": "Some of these results are doubtful; see the notes after them.", "structure": {"cell": {"a": 7.719, "b": 10.903, "c": 3.853}, "sites": [["Ba", "2a", 0, 0, 0], ["Ba", "4f", 0.25, 0.25, 0.5], ["Sr", "2b", 0.5, 0, 0], ["O", "4h", 0.2595, 0, 0.5], ["O", "4i", 0, 0.2559, 0]], "relaxed_in": "r²SCAN", "starting_structure": "a calculated one from the Alexandria database"}, "values": {"band_gap_eV": 3.96, "gap_type": "direct, or nearly so", "valence_top_at": "zone-boundary point k = (0, 1, 0.5)", "conduction_bottom_at": "zone-boundary point k = (0, 1, 0.5)", "least_direct_gap_eV": 3.96, "numerical_error_eV": 0.11, "quasiparticle_weight_at_valence_top": 0.75, "quasiparticle_weight_at_conduction_bottom": 0.84, "gap_between_the_same_states_in_r²SCAN_eV": 2.43, "gap_between_the_same_states_with_bare_exchange_eV": 11.1, "band_gap_with_spin_orbit_eV": 3.87, "least_direct_gap_with_spin_orbit_eV": 3.87}, "ground_state": {"method": "r²SCAN", "program": "dft", "energy_above_hull_meV_per_atom": 24, "band_gap_eV": 2.44, "magnetic_order": "none"}, "notes_on_the_results": {"notes": ["Other k-points, in another valley or along a flat band, lie so near an edge in energy that whether the gap is direct is too close to tell. Taken at face value, the conduction band is 0.04 eV higher at Γ than at the zone-boundary point k = (0, 1, 0.5).", "On 45 k-points, with the screening and the empty bands cut off at 100 eV, G₀W₀'s gap is an unconverged 3.33 eV. Extrapolating the mesh, from 16 and 45 points, changes that by +0.01 eV. Extrapolating the basis, by runs with harder PAW files and cutoffs of up to 260 eV on a coarser mesh, and by a remainder that is fitted to higher cutoffs in small cells, changes it by +0.61 eV. The numerical error is about ±0.11 eV, mostly from the basis."]}, "run_times": {"this_property": ["G₀W₀@r²SCAN quasiparticle energies with their ground state, 6 runs (8 atoms): from 7 s (2 k-points, 400 bands, 100 eV screening cutoff) to 34 s (2 k-points, 1,575 bands, 260 eV screening cutoff) on 4 vCPUs (AMD EPYC), summing to 1.9 min.", "r²SCAN single point with band energies (8 atoms, 54 k-points, bands at 13 k-points): 8 s on 4 vCPUs (AMD EPYC).", "r²SCAN+SOC single point with band energies (8 atoms, 54 k-points, with a search for the band edges over many further k-points): 10 s on 16 vCPUs (AMD EPYC).", "Together these used 11 vCPU-minutes."]}}